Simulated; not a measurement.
{"film": "amorphous In–Ga oxide (In:Ga = 1:5)", "defect": "an oxygen vacancy", "method": "Plane-wave PAW DFT in VASP 6.6.1, with the potentials In_d, Ga_d_GW, Zn, O and H, at 450 eV, in a periodic amorphous cell of about 72 metal atoms, made self-consistent at the one k-point (¼, ¼, ¼). Each run begins with a rough one in PBEsol, which in a charged cell gives a BRMIX warning, as it starts from neutral atoms. Every run is a single point at a structure that r²SCAN relaxed in our DFT code, in a cell that a learned potential had quenched. A defect's structure is a minimum from a search about one site. It needn't be the lowest there, nor its charge the stable one. The cell has one defect for about 100 O, and a uniform background cancels any charge. Its O are matched to the perfect film's by the least movement, which also names any vacant site, and a distance from the defect is from the nearest of that site and its H. The O K edge is the absorption of X-rays by one O's 1s electron, in the dipole approximation, as the mean of three polarisations. The cell is made self-consistent, without spin, with a whole 1s electron or half of one taken from that O and from the cell, in the meta-GGA r²SCAN or LAK. With that density held, the empty levels are found at four special k-points. A line's energy is its level, plus the cost in total energy of the whole hole in the same functional, plus one constant for each method, which puts crystalline ZnO's highest peak at 537.6 eV, the median of seven published spectra, which span 1.1 eV. Lines are Gaussians, 1 eV wide at half height, and there are no vibrations or excitations of a second electron. Everything is for 528 to 548 eV. The edge is where the cross-section first reaches 0.25 Mb, the mean energy is weighted by it, and a peak is a maximum that stands out by 3% of the highest. An initial-state shift is the depth of r²SCAN's 1s level with no hole, less the mean in the perfect cell. For that, the levels of the half of the atoms that lie furthest from the defect are aligned with the perfect cell's. The O is the hydroxyl's, or at a vacancy the one within 4 Å whose level the vacancy changes most, up or down. It's compared with the O at the same site of the perfect film. A film's spectrum would be the mean over all its O. The initial-state shifts aren't corrected for the charged defect's periodic images or background. In, Ga and Zn count as bonded to O within 2.65, 2.35 and 2.5 Å, and to H within 2.45, 2.2 and 2.25, and H to O within 1.3.", "film's_making": "The film is modelled by 8 cubic, periodic and stoichiometric cells of 180 atoms, with no surface and no hydrogen of their own. A learned potential cooled each from a melt, at 10 K/ps from 1,900 to 700 K, at no pressure. r²SCAN relaxed the cells to zero pressure, though a cube keeps a shear stress of about 1 GPa, and aged them: it put a vacancy (neutral, and +2) or a proton at each O, or a hydride beside each metal atom, relaxed, undid that and relaxed again, and kept any form that was over 0.04 eV lower with no O–O or metal–metal bond. A wider search can still find lower ones. A sputtered or ALD film isn't made so, and its structure may differ.", "known_errors": "At three sites in r²SCAN with a whole hole, a 3×3×3 mesh in place of the four k-points changed the cross-section by 1% on average, and moved the edge and peaks by at most 0.1 eV, though a faint peak can come or go. No larger cell was tried, and no second code has repeated a spectrum.", "lab_check": "Six measured peaks of crystalline β-Ga₂O₃, In₂O₃ and Mg(OH)₂ were compared with our nearest ones. On the scale that we had fixed beforehand, from the highest peaks of ZnO and MgO, r²SCAN's with a whole hole were 1.0 eV off on average, or 30% of the peaks' spacing, which misses our bar of 15%. That matched different peaks of MgO, so after seeing the spectra we set the scale here on ZnO alone. On it the miss is 0.5 eV (15%) with a whole hole in either functional, which is no fresh test. Half a hole does as well on the oxides, but gives no separate first peak in the hydroxide. The heights weren't checked, and we found no measured spectrum of a film like these or of a defect.", "series": "O K edges: oxygen vacancies in amorphous In–Ga oxide (In:Ga = 1:5)", "cell": {"name": "cell 6, site 141", "atoms_with_no_defect": "In12 Ga60 O108", "side_Å": 13.13, "film's_density_g/cm³": 5.5}, "charge": "+2", "metals_about_the_vacant_site_in_the_perfect_film": "InGa2", "atoms_within_4_Å_of_the_defect_or_described_below,_by_their_numbers_in_this_cell,_xyz_in_Å": "the vacant site: 0.00 0.00 0.00; Ga 14: 1.33 1.54 0.28; O 126: 1.90 -0.05 1.13; Ga 20: 1.49 -1.82 0.68; In 2: -2.11 1.30 0.19; O 132: -1.53 0.54 1.98; O 167: -0.29 2.44 0.79; O 102: -2.42 -0.23 -1.31; O 156: 1.58 -2.17 -1.13; O 152: 1.90 1.72 -1.51; O 79: -1.26 2.20 -1.69; O 80: 0.24 -2.84 1.44; O 118: -1.24 -3.03 -0.96; Ga 49: -2.21 0.98 -2.67; Ga 32: -0.62 1.64 3.15; Ga 52: -2.62 -2.03 -1.71; O 128: -2.63 -2.31 1.47; Ga 19: 0.38 -3.39 -1.75; O 96: 2.31 2.97 0.80; Ga 12: -1.42 -3.55 0.85", "about_this_form": ["The film doesn't go back once this defect is undone, so its changes include a lasting rearrangement."], "O": "atom 126", "is": "the most changed O within 4 Å", "neighbours_(and_how_many_O_each_metal_has)": "Ga at 1.88 Å (4 O), Ga at 1.89 Å (4 O), Ga at 1.98 Å (4 O)", "from_the_defect_Å": 2.21, "in_the_perfect_film": "Ga at 1.78 Å (4 O), Ga at 1.79 Å (4 O)", "moved_from_there_Å": 0.62, "initial-state_shift_in_r²SCAN_eV": 1.09, "of_which_the_change_from_the_perfect_film_eV": 2.12, "absorption_in_the_perfect_film": {"cross-section_in_Mb_at_every_0.5_eV_from_528_eV": {"r²SCAN, whole hole": "0.00 0.00 0.00 0.00 0.01 0.06 0.14 0.22 0.38 0.58 0.77 0.87 0.85 0.86 0.89 0.79 0.68 0.67 0.73 0.81 0.83 0.81 0.67 0.51 0.38 0.31 0.32 0.38 0.39 0.41 0.44 0.45 0.46 0.43 0.36 0.31 0.28 0.29 0.31 0.34 0.40", "r²SCAN, half a hole": "0.00 0.00 0.00 0.01 0.03 0.07 0.12 0.19 0.27 0.37 0.57 0.76 0.84 0.94 0.99 0.92 0.83 0.79 0.87 0.93 0.98 1.08 0.96 0.72 0.52 0.47 0.48 0.45 0.44 0.50 0.56 0.58 0.55 0.48 0.42 0.37 0.34 0.35 0.36 0.40 0.45", "LAK, whole hole": "0.00 0.00 0.00 0.00 0.02 0.07 0.14 0.23 0.39 0.58 0.74 0.86 0.88 0.90 0.87 0.74 0.64 0.68 0.75 0.78 0.79 0.76 0.63 0.48 0.37 0.30 0.32 0.38 0.40 0.41 0.42 0.43 0.44 0.40 0.33 0.29 0.27 0.28 0.31 0.35 0.40"}, "peaks_in_eV_(and_Mb)": {"r²SCAN, whole hole": "533.5 (0.87), 534.9 (0.90), 537.9 (0.83), 544.0 (0.46)", "r²SCAN, half a hole": "534.9 (0.99), 538.5 (1.08), 543.5 (0.58)", "LAK, whole hole": "534.6 (0.90), 537.7 (0.79), 543.9 (0.44)"}, "edge_eV": {"r²SCAN, whole hole": 531.62, "r²SCAN, half a hole": 531.9, "LAK, whole hole": 531.58}, "mean_energy_eV": {"r²SCAN, whole hole": 538.35, "r²SCAN, half a hole": 538.79, "LAK, whole hole": 538.28}}, "absorption_with_the_defect": {"cross-section_in_Mb_at_every_0.5_eV_from_528_eV": {"r²SCAN, whole hole": "0.00 0.00 0.00 0.00 0.00 0.00 0.00 0.01 0.05 0.23 0.70 1.16 1.26 1.24 1.06 0.78 0.62 0.59 0.71 0.80 0.83 0.86 0.75 0.63 0.60 0.57 0.50 0.47 0.47 0.45 0.39 0.32 0.27 0.25 0.25 0.26 0.26 0.23 0.22 0.23 0.28", "r²SCAN, half a hole": "0.00 0.00 0.00 0.00 0.00 0.00 0.00 0.01 0.07 0.20 0.45 0.74 0.97 1.24 1.34 1.13 0.85 0.71 0.74 0.83 1.02 1.13 0.98 0.84 0.80 0.74 0.68 0.68 0.68 0.62 0.49 0.38 0.34 0.34 0.34 0.32 0.27 0.24 0.24 0.28 0.33", "LAK, whole hole": "0.00 0.00 0.00 0.00 0.00 0.00 0.00 0.02 0.08 0.33 0.84 1.19 1.17 1.14 0.97 0.75 0.61 0.58 0.72 0.80 0.83 0.83 0.69 0.57 0.56 0.55 0.48 0.47 0.46 0.44 0.38 0.31 0.26 0.24 0.24 0.25 0.25 0.23 0.22 0.23 0.28"}, "peaks_in_eV_(and_Mb)": {"r²SCAN, whole hole": "533.9 (1.26), 538.4 (0.86)", "r²SCAN, half a hole": "534.9 (1.35), 538.4 (1.13)", "LAK, whole hole": "533.6 (1.20), 538.3 (0.85)"}, "edge_eV": {"r²SCAN, whole hole": 532.52, "r²SCAN, half a hole": 532.61, "LAK, whole hole": 532.4}, "mean_energy_eV": {"r²SCAN, whole hole": 538.22, "r²SCAN, half a hole": 538.69, "LAK, whole hole": 538.15}}, "change_from_the_perfect_film_eV": {"edge": {"r²SCAN, whole hole": 0.9, "r²SCAN, half a hole": 0.71, "LAK, whole hole": 0.82}, "mean energy": {"r²SCAN, whole hole": -0.13, "r²SCAN, half a hole": -0.1, "LAK, whole hole": -0.14}}, "run_times": ["r²SCAN ground state, with core levels and field gradients, in VASP, 2 runs (179 to 180 atoms): 537 to 748 s each on 16 vCPUs (Intel Xeon).", "r²SCAN single point with a core hole, and its absorption at that density, in VASP, 2 runs (179 to 180 atoms): 2,362 to 2,687 s each on 16 vCPUs (AMD EPYC, Intel Xeon).", "r²SCAN single point with half a core hole, and its absorption at that density, in VASP, 2 runs (179 to 180 atoms): 2,629 to 3,592 s each on 16 vCPUs (AMD EPYC, Intel Xeon).", "LAK single point with a core hole, and its absorption at that density, in VASP, 2 runs (179 to 180 atoms): 2,722 to 2,897 s each on 16 vCPUs (AMD EPYC).", "LAK ground state, with core levels and field gradients, in VASP, 2 runs (179 to 180 atoms): 710 to 712 s each on 16 vCPUs (AMD EPYC, Intel Xeon)."]}